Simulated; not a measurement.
{"property": "XPS core-level shifts at a defect", "host": "SiGe, ordered as zinc blende (the real alloy is random)", "formula": "SiGe", "space_group": "F-43m", "defect": "Ga on a site of Si next to an interstitial O", "symbol": "Ga_Si–O_i(-1)", "charge": -1, "series": ["Core-level shifts of Ga in SiGe, ordered as zinc blende (the real alloy is random)", "Core-level shifts of O in SiGe, ordered as zinc blende (the real alloy is random)", "Core-level shifts of the host's atoms around a guest on a site of Si next to an interstitial O in SiGe, ordered as zinc blende (the real alloy is random)"], "method": "Every value is calculated by DFT, and not measured, in the plane-wave PAW program VASP 6.6.1. The cell has 216 sites, on a lattice from r²SCAN in our DFT code, with one mean-value k-point, a cutoff of 410 eV, a finer grid for the density than usual and the PAW files Ga_d_GW, Ge_GW, O and Si_GW. The Ge that gets a hole has Ge_d_GW instead, whose d shell is in the valence, both with the hole and without, but not in the relaxation or the table of atoms. The start is the lowest state of this charge in an earlier search of many sites, shapes and spins, in r²SCAN and HSE06. Its relaxation is in the meta-GGA r²SCAN, as a closed shell. That state's bonds, charges and core levels are used to choose at most three atoms, within 5.5 Å of the defect. On that structure, r²SCAN, the screened hybrid HSE06 and the GGA PBEsol give each one's binding energy as the difference of two total energies (ΔSCF), without and with a whole core hole. Its electron leaves the cell, the valence electrons relax, and the atoms and the other core electrons are held. The hole has no spin, and there is no spin–orbit coupling. Such an energy holds a constant of the PAW file, so only its shift is given, from a reference in the same supercell. Our own code aligns each cell with the perfect one by its far atoms' core levels, and takes out the potential of a charged defect's images, as Kumagai and Oba's point charges (Phys. Rev. B 89, 195205) in the crystal's calculated static permittivity. Bader charges are from critic2, with the smooth valence density summed in the whole density's basins, so they can differ from all-electron ones. The warm-ups start from neutral atoms' density, which in a charged cell draws a harmless warning from VASP's mixer (BRMIX).", "definitions": "A positive shift is to a higher binding energy. It's that between two peaks of one sample, with one Fermi level, in the limit of few defects. A defect that moves the Fermi level also moves all the peaks together, which isn't counted. A charged defect's own potential is counted, with no screening by free carriers or by a nearby defect of the other sign. The initial-state part is from the Kohn–Sham core level in the ground state, and the screening part is the rest, which is negative where the electrons screen the hole better than at the reference. The final state is the one that an SCF with a closed shell reached, and there are no satellites, widths or intensities. Few atoms lie beside a dilute defect, so a shift doesn't show that its peak could be seen. A small v is a vacancy.", "lab_check": "This method missed its lab check, whose mark was a mean miss of 25%. On 36 shifts of a host's atom with one or two known bonds changed, r²SCAN's mean miss was 0.63 eV, or 56% of the measured shifts' mean size (59% in HSE06 and 52% in PBEsol). Of the 34 that were measured at 0.3 eV or more, it gave 33 the right sign and 1 almost no shift, but it gave the smaller shift of Si–H in silicon the wrong sign. All are lines of O, C, Si, Ge or As, so no metal's line was checked, and none was measured at a lone defect in a bulk crystal. They are of the same bond at a surface, at an interface or in a film, where its strain, screening and charge differ. Our shift was too large in 13 of the 14 where our defect was charged (mostly O–H), and too small in 15 of the 22 where it was neutral. On 6 shifts between two forms of a guest, mostly in heavily doped or implanted samples, r²SCAN's mean miss was 2.55 eV (89%), with every sign right. Most of that miss is from two shifts in SiO₂ between forms of opposite charge, which it made about 2.5 times too large.", "known_error": "In our tests in r²SCAN, a cell about twice as large moved 35 shifts at 16 charged defects by a mean 0.02 eV (1.5% of their mean size) and at most 0.08, and 12 shifts at 6 neutral ones by a mean 0.04 eV (6%) and at most 0.15, at a deep defect in silicon. A cutoff of 600 eV with harder PAW files for the light elements moved 20 shifts by a mean 0.01 eV (0.7%). Like atoms' core levels in the perfect cells differ by up to 0.04 eV, and mostly by under 0.01, so a shift of under 0.1 eV means little. Searching 61 defects again, with three times the random moves, found a lower state at 7 of their 183 stable charges (4%).", "notes": ["With one k-point, atoms that should be alike beside a deep defect in silicon can differ in their places and shifts, and the most shifted of them is the one given. This host's narrow gap probably gives it the same error."], "lines": [{"line": "Ga 2p", "atom": "Ga1", "which": "the defect's own Ga", "neighbours_in_r²SCAN": "4 Ge at 2.39 to 2.42 Å", "against": "the line of Ga_Si(-1) in the same crystal", "shift_eV": {"r²SCAN": 0.03, "HSE06": 0.03, "PBEsol": 0.03}, "agreement_between_methods": "The three methods agree that it's within 0.1 eV of zero. They span 0.00 eV.", "parts_in_r²SCAN_eV": {"initial_state": 0.05, "screening": -0.02}, "alignment_and_images_included_in_r²SCAN_eV": 0.02, "reference_sites_in_r²SCAN": [{"neighbours": "4 Ge at 2.41 to 2.42 Å"}]}, {"line": "O 1s", "atom": "O2", "which": "the defect's own O", "neighbours_in_r²SCAN": "1 Si at 1.61 Å and 1 Ge at 1.82 Å", "against": "the line of O_i(0) in the same crystal", "shift_eV": {"r²SCAN": -0.38, "HSE06": -0.39, "PBEsol": -0.35}, "agreement_between_methods": "The three methods agree on the sign. They span 0.04 eV, or 11% of their mean size.", "parts_in_r²SCAN_eV": {"initial_state": -0.32, "screening": -0.06}, "alignment_and_images_included_in_r²SCAN_eV": -0.19, "reference_sites_in_r²SCAN": [{"neighbours": "1 Si at 1.61 Å and 1 Ge at 1.80 Å"}]}, {"line": "Ge 2p", "atom": "Ge4", "which": "the Ge whose bonds the defect changes most, or one of several such, which is on or near a site of its own, 1.8 Å from the nearest part of the defect", "neighbours_in_r²SCAN": "1 O at 1.82 Å, 2 Si at 2.36 to 2.37 Å and 1 Ga at 2.39 Å", "against": "the line of Ge in the perfect crystal", "shift_eV": {"r²SCAN": -0.28, "HSE06": -0.29, "PBEsol": -0.27}, "agreement_between_methods": "The three methods agree on the sign. They span 0.02 eV, or 7% of their mean size.", "parts_in_r²SCAN_eV": {"initial_state": -0.49, "screening": 0.21}, "alignment_and_images_included_in_r²SCAN_eV": -0.18, "reference_sites_in_r²SCAN": [{"neighbours": "4 Si at 2.40 Å", "Bader_charge_e": -0.35}]}], "structure_in_r²SCAN": {"shape": "One Ga lies on a 4-fold site of Si, with 4 Ge at 2.39 to 2.42 Å. One O lies between the sites, with 1 Si at 1.61 Å and 1 Ge at 1.82 Å. Those two atoms are 3.59 Å apart. Of the host's other atoms, these have drawn apart: Ge–Si from 2.40 to 3.24 Å.", "largest_force_eV_per_Å": 0.03, "triplet_above_the_closed_shell_at_this_structure_and_k_point_eV": 1.1, "references": {"Ga_Si(-1)": "One Ga lies on a 4-fold site of Si, with 4 Ge at 2.41 to 2.42 Å.", "O_i(0)": "One O lies between the sites, with 1 Si at 1.61 Å and 1 Ge at 1.80 Å. Of the host's other atoms, these have drawn apart: Ge–Si from 2.40 to 3.29 Å."}, "primitive_cell_Å": ["2.7734 -2.7734 0.0000", "-2.7734 0.0000 -2.7734", "2.7734 2.7734 0.0000"], "supercell_matrix": [[3, 6, 3], [3, 0, 3], [3, 0, -3]], "nearest_image_Å": 16.6}, "run_times": ["r²SCAN relaxation in VASP, with core levels and a triplet's single point, 3 runs (216 to 217 atoms): 1,542 to 3,457 s each on 16 vCPUs (AMD EPYC).", "r²SCAN relaxation of the perfect cell in VASP, with core levels (216 atoms): 697 s on 16 vCPUs (AMD EPYC).", "r²SCAN single point in VASP, and its Bader charges in critic2, 4 runs (216 to 217 atoms): 859 to 1,394 s each on 16 vCPUs (AMD EPYC, Intel Xeon).", "r²SCAN single points without a core hole and with each, in VASP, from a semilocal warm-up, 5 runs (216 to 217 atoms): 925 to 1,942 s each on 16 vCPUs (AMD EPYC, Intel Xeon).", "HSE06 single point without a core hole, in VASP, from a semilocal warm-up, 6 runs (216 to 217 atoms): 1,631 to 3,183 s each on 16 vCPUs (AMD EPYC, Intel Xeon).", "HSE06 single point with a core hole, in VASP, from a semilocal warm-up, 6 runs (216 to 217 atoms): 1,538 to 3,004 s each on 16 vCPUs (AMD EPYC, Intel Xeon).", "PBEsol single points without a core hole and with each, in VASP, from a semilocal warm-up, 5 runs (216 to 217 atoms): 280 to 1,760 s each on 16 vCPUs (AMD EPYC, Intel Xeon).", "PBEsol single point without a core hole, in VASP, from a semilocal warm-up (216 atoms): 227 s on 16 vCPUs (Intel Xeon)."]}